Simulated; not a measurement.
{"formula": "NdNbO4", "space_group": "C2/c", "property": "band gap under pressure", "method": {"name": "r²SCAN, from cells of slightly less and more volume with the shape and atoms relaxed, at 0 K", "program": "our DFT code", "known_error": "In our tests of r²SCAN on nine mostly stiff crystals without moments, the gap's dE/d ln V was on average 1.0 eV from the measured one and its dE/dP 7 meV per GPa, though a soft crystal's error per GPa can be many times that; none of those tests used our PAW files with 4f in the core."}, "notes": ["The remaining notes are on the crystal's structure and ground state.", "Nd is calculated as trivalent, with its 4f electrons held in the core, so their moment and levels are left out. Its PAW file is pslibrary's, regenerated with an added f projector that was set by agreement with VASP.", "The gap in r²SCAN is usually too narrow, but the 4f levels that are left out, above all Pr's and Tb's, can really lie inside a wide gap, and make the real one narrower still."], "caution": "Some of these results are doubtful; see the notes after them.", "structure": {"cell": {"a": 7.303, "b": 11.363, "c": 5.197, "beta": 131.76}, "sites": [["Nd", "4e", 0, 0.1284, 0.25], ["Nb", "4e", 0, 0.608, 0.25], ["O", "8f", 0.1527, 0.2928, 0.6598], ["O", "8f", 0.2421, 0.4665, 0.1852]], "relaxed_in": "r²SCAN", "starting_structure": "a measured one from the Crystallography Open Database"}, "values": {"gap_slope_with_pressure_meV_per_GPa": null, "gap_slope_with_log_volume_eV": null, "least_direct_gap_slope_with_log_volume_eV": null, "hydrostatic_bulk_modulus_GPa": 116}, "ground_state": {"method": "r²SCAN", "program": "our DFT code", "energy_above_hull_meV_per_atom": 0, "band_gap_eV": 4.23, "magnetic_order_without_4f_moments": "none"}, "notes_on_the_results": {"notes": ["With 2% less and more volume (steps of 0.02 in ln V), and the shape and atoms relaxed, the pressure changes by +2.59 and −2.04 GPa, which is a bulk modulus of 116 GPa. Each 1% of volume changes a by 0.59%, b by 0.46% and c by 0.47%, and the angles too.", "The r²SCAN gap changes by −67 meV when squeezed and by +82 meV when stretched. Those make no single slope. The squeezed side alone gives a dE/d ln V of 3.37 eV and the stretched side 4.08, and neither counts as a result.", "The least direct gap changes by +4 meV when squeezed and by +22 meV when stretched. Those make no single slope. The squeezed side alone gives a dE/d ln V of −0.18 eV and the stretched side 1.08, and neither counts as a result."]}, "run_times": {"this_property": ["Our DFT code, r²SCAN relaxation in a fixed cell, 9 runs (12 atoms, 245 k-points): from 15 s (5 steps) to 29 s (6 steps) on 16 vCPUs (AMD EPYC), summing to 3.0 min.", "Our DFT code, r²SCAN single point with band energies, 3 runs (12 atoms, 60 k-points): from 12 s to 21 s (both of those: bands at 69 k-points) on 4 vCPUs (AMD EPYC), summing to 50 s.", "Together these used 51 vCPU-minutes."]}}